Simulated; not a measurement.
{"material": "amorphous Fe₇₂P₁₂B₁₁W₅", "nominal_atomic_percent": {"B": 11.0, "Fe": 72.0, "P": 12.0, "W": 5.0}, "how_its_cells_were_made": "The learned potential PET-OMat-S 1.0 cooled 4 melts of about 100 atoms (starting temperature 2300 to 2600 K) at 63 to 72 K/ps, with its pressure corrected to DFT's, to 45% of their starting temperature, and then to 300 K in a few ps. VASP, in r²SCAN at one k-point, with collinear spin from a ferromagnetic start, then relaxed each glass's atoms and volume at 0 K. So fast a quench leaves more disorder than a real glass has, and the composition may really crystallise or unmix.", "cell": "Number 4 of 4. One cell's values scatter about the glass's.", "atoms_in_the_cell": {"B": 11, "Fe": 74, "P": 13, "W": 5}, "structure": {"method": "A learned potential's quench, relaxed in r²SCAN by VASP.", "cubic_cell_side_angstrom": 10.526, "positions_angstrom": {"B": [[1.59, 2.61, 4.66], [3.88, 0.28, 7.86], [7.56, 2.02, 8.49], [2.9, 3.45, 1.58], [5.48, 4.33, 9.35], [8.55, 5.05, 8.25], [8.02, 6.54, 4.18], [7.78, 3.23, 5.57], [9.16, 6.96, 5.52], [5.83, 5.73, 6.35], [2.53, 7.36, 6.67]], "Fe": [[8.94, 3.27, 9.6], [0.85, 7.44, 8.37], [1.27, 3.6, 0.14], [2.04, 5.4, 7.0], [10.23, 5.24, 6.41], [6.63, 8.32, 2.76], [3.27, 3.38, 5.84], [4.81, 2.13, 1.66], [9.94, 5.79, 3.86], [4.55, 10.07, 3.49], [4.52, 7.43, 7.17], [9.14, 0.89, 7.9], [9.05, 6.96, 7.6], [4.36, 8.44, 0.91], [7.27, 1.98, 4.0], [9.89, 9.01, 6.69], [6.37, 0.1, 1.43], [3.47, 5.6, 1.09], [10.08, 2.13, 1.15], [7.9, 4.39, 3.63], [9.49, 4.54, 1.45], [3.79, 6.01, 5.31], [1.01, 3.29, 2.75], [7.96, 6.39, 2.06], [9.13, 6.62, 9.99], [7.73, 9.9, 6.67], [5.07, 9.97, 6.33], [7.53, 2.72, 1.46], [2.45, 9.73, 10.21], [5.0, 1.63, 4.76], [9.13, 0.98, 5.34], [6.86, 1.6, 6.49], [0.12, 4.78, 8.68], [7.9, 5.23, 5.95], [5.42, 4.37, 1.27], [6.84, 10.22, 4.41], [8.59, 0.3, 2.6], [1.99, 7.6, 0.83], [0.82, 9.67, 4.88], [1.49, 5.42, 2.24], [9.94, 3.37, 4.87], [8.63, 8.99, 8.92], [2.41, 9.29, 7.49], [10.2, 7.13, 1.68], [0.56, 1.07, 3.49], [5.96, 5.9, 3.94], [0.74, 7.28, 5.81], [6.36, 0.28, 8.64], [8.55, 8.87, 1.19], [3.01, 8.65, 5.13], [4.32, 1.0, 9.88], [6.27, 2.5, 10.0], [9.04, 3.17, 7.2], [1.57, 4.83, 4.69], [2.18, 1.53, 0.84], [6.79, 3.88, 7.75], [2.25, 9.87, 2.69], [3.76, 3.43, 10.07], [5.68, 3.85, 5.5], [8.93, 8.64, 4.23], [4.84, 6.3, 9.75], [0.39, 10.11, 8.84], [2.19, 1.35, 8.51], [6.81, 8.01, 10.36], [3.81, 7.12, 2.97], [3.65, 4.23, 3.43], [4.44, 4.86, 7.66], [4.64, 9.19, 9.02], [6.75, 6.28, 8.18], [0.9, 2.86, 6.68], [4.66, 2.19, 7.59], [3.0, 1.75, 3.21], [0.29, 10.42, 0.88], [2.46, 5.56, 9.35]], "P": [[0.16, 1.61, 9.66], [2.56, 3.54, 8.16], [10.46, 8.48, 10.29], [0.64, 5.73, 0.18], [6.5, 8.53, 8.05], [3.06, 7.7, 9.2], [5.73, 6.61, 1.39], [9.21, 2.5, 3.04], [5.06, 8.17, 4.59], [10.46, 9.3, 2.75], [5.8, 3.46, 3.26], [0.62, 0.47, 6.74], [3.91, 0.09, 1.39]], "W": [[6.96, 7.67, 5.82], [1.38, 7.51, 3.51], [8.32, 0.71, 10.34], [2.76, 0.78, 5.68], [7.3, 5.05, 10.35]]}}, "density": {"method": "The volume that VASP's r²SCAN gave after the learned potential's quench.", "known_error": "Against 31 measured amorphous metals it was 3% high on average, and its root-mean-square error in a change was 9%.", "g_per_cm3": 7.94}}